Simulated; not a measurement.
{"formula": "PdCr2O6", "space_group": "Pnnm", "property": "electric field gradients and quadrupole couplings", "method": {"name": "r²SCAN+U (U = 1 eV on Cr)", "program": "dft", "known_error": "In our tests on 74 crystals, none a known magnet or with a U, 83 quadrupole couplings lay typically 10% from the measured ones, but small ones can be far off, and in four salts with nearly degenerate d orbitals Fe's Mössbauer splittings were mostly 1.6 to 3 times too large."}, "notes": ["The gradients are for atoms at rest. Vzz is the tensor's principal value of largest size. A coupling is the size of eQVzz/h, for the isotope's tabulated quadrupole moment Q (Stone, IAEA, INDC(NDS)-0833, 2021). A site's number counts its element's sites in the structure's order.", "The gradients are those of the magnetic state, whose order, uneven filling of the orbitals or slight distortion can give a site a gradient or an asymmetry that the structure's symmetry forbids. Where it makes a site's atoms differ, the largest is given. An NQR line leaves out the hyperfine field of that order, which would split it.", "The remaining notes are on the crystal's structure and ground state.", "r²SCAN+U can choose the wrong magnetic order, or give one to a crystal that really has none."], "caution": "Some of these results are doubtful; see the notes after them.", "values": {"sites": {"Pd": {"Vzz_1e21_V_per_m2": null}, "Cr": {"Vzz_1e21_V_per_m2": -5.28, "asymmetry": 0.86, "isotope": "53Cr", "quadrupole_coupling_size_MHz": 19.2, "highest_NQR_line_MHz": 10.7}, "O1": {"Vzz_1e21_V_per_m2": 7.24, "asymmetry": 0.53, "Vzz_axis": "towards a neighbouring Pd", "isotope": "17O", "quadrupole_coupling_size_MHz": 4.48, "highest_NQR_line_MHz": 1.28}, "O2": {"Vzz_1e21_V_per_m2": 7.28, "asymmetry": 0.93, "Vzz_axis": "towards a neighbouring Pd", "isotope": "17O", "quadrupole_coupling_size_MHz": 4.51, "highest_NQR_line_MHz": 1.21}}}, "structure": {"cell": {"a": 4.496, "b": 5.086, "c": 8.097}, "sites": [["Pd", "2a", 0, 0, 0], ["Cr", "4f", 0, 0.5, 0.1884], ["O", "4g", 0.1988, 0.3447, 0], ["O", "8h", 0.2382, 0.8257, 0.1751]], "relaxed_in": "r²SCAN+U (U = 1 eV on Cr)", "starting_structure": "a calculated one from the Alexandria database"}, "ground_state": {"method": "r²SCAN+U", "program": "dft", "energy_above_hull_meV_per_atom": 54, "magnetic_order": "antiferromagnetic"}, "notes_on_the_results": {"notes": ["In 10²¹ V/m², Vzz comes out as −4.14 (asymmetry 0.42) at Pd. That isn't given as a value, since it's what is left of large parts that cancel, on which our codes have disagreed.", "By Löwdin's projections, O1's p orbital along the axis of Vzz holds 1.51 electrons, and the two across it 1.67 each on average; O2's p orbital along the axis of Vzz holds 1.51 electrons, and the two across it 1.67 each on average. These counts move charge from anions to cations, so they compare only between sites with like neighbours, and to about 0.03 electron. In our tests an imbalance of under 0.2 electron followed the gradient poorly.", "Where the asymmetry is near 1, Vzz's sign and axis say little.", "The remaining notes are on the crystal's structure and ground state.", "The electrons with a U may settle in several states, and this is the lowest that a search found in this cell.", "In our tests on oxides of tetravalent or pentavalent Cr, so narrow a gap in r²SCAN with a U was typically a quarter of HSE06's. So it may be several times too narrow, though the only one that we could set against measurement was too wide."]}, "run_times": {"this_property": ["r²SCAN+U single point with electric field gradients (18 atoms, 216 k-points, spin-polarised): 27 s on 16 vCPUs (AMD EPYC).", "r²SCAN+U single point (18 atoms, 216 k-points, spin-polarised): 31 s on 16 vCPUs (AMD EPYC).", "Together these used 15 vCPU-minutes."]}}